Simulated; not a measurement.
{"formula": "Sc2HfIr9", "space_group": "P4/mmm", "property": "electric field gradients and quadrupole couplings", "method": {"name": "r²SCAN", "program": "dft", "known_error": "These runs use's own PAW data, which differ from the ground state's."}, "notes": ["The gradients are for atoms at rest. Vzz is the tensor's principal value of largest size. A coupling is the size of eQVzz/h, for the isotope's tabulated quadrupole moment Q (Stone, IAEA, INDC(NDS)-0833, 2021). A site's number counts its element's sites in the structure's order.", "Spin–orbit coupling is left out, which can move the gradients at and beside Hf and Ir. In our tests it moved some heavy elements' by next to nothing, and Bi's in Bi₂Se₃ by over half."], "caution": "Some of these results are doubtful; see the notes after them.", "values": {"sites": {"Sc": {"Vzz_1e21_V_per_m2": null}, "Hf": {"Vzz_1e21_V_per_m2": -1.2, "asymmetry": 0.0, "isotope": "177Hf", "quadrupole_coupling_size_MHz": 97.4, "highest_NQR_line_MHz": 20.9}, "Ir1": {"Vzz_1e21_V_per_m2": -3.6, "asymmetry": 0.0, "Vzz_axis": "along c", "isotope": "191Ir", "quadrupole_coupling_size_MHz": 71.0, "highest_NQR_line_MHz": 35.5}, "Ir2": {"Vzz_1e21_V_per_m2": -8.38, "asymmetry": 0.13, "Vzz_axis": "at right angles to c", "isotope": "191Ir", "quadrupole_coupling_size_MHz": 165, "highest_NQR_line_MHz": 82.9}, "Ir3": {"Vzz_1e21_V_per_m2": -6.84, "asymmetry": 0.0, "Vzz_axis": "along c", "isotope": "191Ir", "quadrupole_coupling_size_MHz": 135, "highest_NQR_line_MHz": 67.5}, "Ir4": {"Vzz_1e21_V_per_m2": -5.13, "asymmetry": 0.07, "Vzz_axis": "at right angles to c", "isotope": "191Ir", "quadrupole_coupling_size_MHz": 101, "highest_NQR_line_MHz": 50.7}}}, "structure": {"cell": {"a": 3.93, "c": 11.758}, "sites": [["Sc", "2g", 0, 0, 0.3339], ["Hf", "1a", 0, 0, 0], ["Ir", "1c", 0.5, 0.5, 0], ["Ir", "2e", 0, 0.5, 0.5], ["Ir", "2h", 0.5, 0.5, 0.3339], ["Ir", "4i", 0, 0.5, 0.1671]], "relaxed_in": "r²SCAN", "starting_structure": "a guess, made by putting other elements into another crystal's structure, and relaxing or resizing it with learned potentials"}, "ground_state": {"method": "r²SCAN", "program": "dft", "energy_above_hull_meV_per_atom": 11, "magnetic_order": "none"}, "notes_on_the_results": {"notes": ["In 10²¹ V/m², Vzz comes out as +0.07 (asymmetry 0.00) at Sc. That isn't given as a value, since it changes much with the k-points.", "At Ir4, a coarser mesh of k-points changes the gradient by 9%.", "By Löwdin's projections in the DFT code, Ir2's d orbitals hold 7.97 electrons, and dxy + dx²−y² − (dxz + dyz)/2 − dz² is +0.15, with z along the axis of Vzz; Ir3's d orbitals hold 7.97 electrons, and dxy + dx²−y² − (dxz + dyz)/2 − dz² is +0.15, with z along the axis of Vzz; Ir4's d orbitals hold 7.95 electrons, and dxy + dx²−y² − (dxz + dyz)/2 − dz² is +0.12, with z along the axis of Vzz. These counts move charge from anions to cations, so they compare only between sites with like neighbours, and to about 0.03 electron. A positive imbalance makes Vzz more positive, but uneven p orbitals, which aren't counted, often outweigh it.", "The gradient at Ir1, Ir2, Ir3 and Ir4 is less sure than the known error says.", "At Hf, a coarser mesh of k-points may change the gradient by up to a quarter, or by 0.04 × 10²¹ V/m² where it is small."]}, "run_times": {"this_property": ["r²SCAN single point with electric field gradients (12 atoms, 1,014 k-points): 34 s on 4 vCPUs (Intel Xeon).", "r²SCAN single point with electric field gradients on a coarser k-mesh as a check (12 atoms, 486 k-points): 51 s on 4 vCPUs (Intel Xeon).", "r²SCAN single point (12 atoms, 486 k-points): 20 s on 4 vCPUs (AMD EPYC).", "Together these used 7.0 vCPU-minutes."]}}